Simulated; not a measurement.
{"formula": "CaPuCl6", "space_group": "R-3", "property": "orbital make-up of the electronic states", "method": {"name": "r²SCAN+U (U = 1 eV on Pu), with Löwdin's projections of the states", "program": "dft", "known_error": "We haven't tested it with a U on an f shell, and without a U another choice of orbitals often changes a share by 10 to 60% of itself, and typically moves a centre by 0.1 eV, or by 0.3 for an early metal's d and 0.7 for a metal's p."}, "notes": ["The DFT code projects the states on free atoms' orbitals, made orthogonal by Löwdin's method, and our own script averages over energy, so counts and shares are approximate.", "A shell's centre is the mean energy of the middle 80% of its filled states, over all its element's atoms, and its marks are the means around their 10% and 90% points. Its count includes its share of the bonds, so a formally empty shell has one too.", "Energies are from the valence-band top, and states are counted down to −12 eV, or −17 for Pu 6d and Cl 3p. A shell may have gaps between its marks, so its centre is a mean and needn't be a level. Weight in a distant band can pull a mark far out, and the centre too.", "The U lowers the filled states of the shell that it acts on and raises the empty ones, so these figures depend on its size.", "In reality the 5f states of Pu are much changed by spin–orbit coupling and by correlation, which are left out, so their figures are only a rough guide.", "The shares of the highest filled and the lowest empty state are means over any states that are degenerate with them. Those within 0.3 eV can differ, since a flatter band nearby can outweigh that state.", "The rest of the states lies in shells that aren't named, such as most elements' outer s, or in no orbital, as between the atoms. Most metals' empty p shells aren't projected on, so their neighbours' counts and shares take in part of that weight.", "The empty d shell of Ca is projected on for the shares, and not for the counts.", "The d shells of Ca and Pu are wide enough to take in part of the neighbours' states, so their weight in the filled states can be too high.", "The remaining notes are on the crystal's structure and ground state.", "r²SCAN+U can choose the wrong magnetic order, or give one to a crystal that really has none."], "caution": "The crystal's structure or ground state is in some doubt; see the notes after the results.", "values": {"filled_shells": {"Pu 6d": {"electrons_per_atom": 2.2, "centre_eV": null, "lower_mark_eV": null, "upper_mark_eV": -1.5}, "Pu 5f": {"electrons_per_atom": 4.8, "centre_eV": -1.62, "lower_mark_eV": -2.3, "upper_mark_eV": -0.4}, "Cl 3p": {"electrons_per_atom": 5.4, "centre_eV": -1.39, "lower_mark_eV": -2.6, "upper_mark_eV": -0.5}}, "shares_within_0.3_eV_of_the_valence_band_top_percent": {"Cl 3p": 71, "Pu 5f": 27, "Ca 3d": 1, "the rest": 1}, "shares_within_0.3_eV_of_the_conduction_band_bottom_percent": {"Pu 5f": 85, "Cl 3p": 13, "the rest": 2}, "shares_of_the_highest_filled_state_percent": {"Cl 3p": 66, "Pu 5f": 33, "the rest": 1}, "shares_of_the_lowest_empty_state_percent": {"Pu 5f": 94, "Cl 3p": 4, "the rest": 1}, "other_spins_edge_below_the_valence_band_top_eV": 0.4, "other_spins_edge_above_the_conduction_band_bottom_eV": 1.08, "top_and_bottom_have_opposite_spins": false}, "structure": {"cell": {"a": 6.546, "c": 18.883}, "sites": [["Ca", "3a", 0, 0, 0], ["Pu", "3b", 0, 0, 0.5], ["Cl", "18f", -0.0038, 0.3183, 0.5825]], "relaxed_in": "r²SCAN+U (U = 1 eV on Pu)", "starting_structure": "a calculated one from the Alexandria database"}, "ground_state": {"method": "r²SCAN+U", "program": "dft", "energy_above_hull_meV_per_atom": 7, "magnetic_order": "ferromagnetic", "kind_of_order_is_decided_in_this_method": false}, "notes_on_the_results": {"notes": ["Part of Pu 6d lies far down, among the s bands, which pull its lower mark down to −13.7 eV, and can pull its centre too, which comes out at −4.77 eV, so neither is given as a value.", "The remaining notes are on the crystal's structure and ground state.", "The ground state's moments on plutonium are the spins alone, without the orbital moments that spin–orbit coupling brings. The real moments on plutonium, and their order, may be quite different, or they may vanish.", "The magnetic order is undecided, since the lowest states are too close to rank with confidence.", "The gap depends on the order: in r²SCAN+U and on the same k-points, another state, with opposed spins and no net moment, has a gap that is 0.10 eV wider.", "The electrons with a U may settle in several states, and this is the lowest that a search found in this cell."]}, "run_times": {"this_property": ["r²SCAN+U single point with density of states, 2 runs (8 atoms, 5×5×5 k-mesh, 10×10×10 k-mesh for the density of states, spin-polarised): 22 to 39 s each on 16 vCPUs.", "Of these, the runs added for the analysis of the shells (methods run: r²SCAN+U) used 10 vCPU-minutes.", "Of these, the runs added for the analysis of the band edges (methods run: r²SCAN+U) used 5.9 vCPU-minutes.", "A calculation may also rest on runs that weren't added for it."]}}